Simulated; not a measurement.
{"formula": "Li4Ti3S8", "space_group": "R-3m", "property": "Bader charges", "method": {"name": "r²SCAN, with Bader's analysis of the density", "program": "our DFT code", "known_error": "In our tests on over 100 crystals, our DFT code's and VASP's mean charges of an element differed by 0.01 e in the median, and by about 0.3 e at most, in perchlorates, where our DFT code's match a calculation with all the electrons."}, "notes": ["Sites are numbered by element in the order of the structure's list, and are given only where an element's atoms differ by 0.05 e or more.", "A Bader charge is not an oxidation state: in a salt it's usually smaller, and in an alloy it also counts how the atoms share the space.", "Our own script averages the atoms' charges, and gives any maximum of the density on a bond between two like atoms of a non-metal or metalloid to those atoms."], "caution": "The crystal's structure or ground state is in some doubt; see the notes after the results.", "structure": {"cell": {"a": 7.039, "c": 19.112}, "sites": [["Li", "3a", 0, 0, 0], ["Li", "3b", 0, 0, 0.5], ["Li", "6c", 0, 0, 0.3635], ["Ti", "9d", 0.5, 0, 0.5], ["S", "6c", 0, 0, 0.2384], ["S", "18h", 0.1597, 0.8403, 0.0939]], "relaxed_in": "r²SCAN", "starting_structure": "a calculated one from the Alexandria database"}, "values": {"mean_charges_e": {"Li": 0.89, "Ti": 1.9, "S": -1.16}, "charges_of_unlike_sites_e": {"S1": -1.1, "S2": -1.18}, "mean_basin_volumes_Å3": {"Li": 3.6, "Ti": 8.8, "S": 29.0}}, "ground_state": {"method": "r²SCAN", "program": "our DFT code", "energy_above_hull_meV_per_atom": 36, "magnetic_order": "none"}, "notes_on_the_results": {"notes": ["The remaining notes are on the crystal's structure and ground state.", "In r²SCAN, a gap as narrow as this crystal's is often half the real one, or less."]}, "run_times": {"this_property": ["Our DFT code, r²SCAN single point with Bader charges (15 atoms, 162 k-points): 20 s on 4 vCPUs (Intel Xeon)."]}}